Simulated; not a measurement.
{"material": "amorphous Be₀.₉Ti₀.₁O₁.₁ on Si", "family": "amorphous insulators on silicon, germanium and other cubic channels", "design": {"channel": "Si", "host": "Be", "guest": "Ti", "share": 0.1, "nitrogen": 0}, "what": "one periodic stack of amorphous Be₀.₉Ti₀.₁O₁.₁ and Si(001), with two interfaces", "formula": "Be68Ti7O98Si88", "method": "A stack is periodic, with two abrupt interfaces on Si(001), and has no native oxide, interlayer, hydrogen or fixed charge. The insulator has just enough extra anions to take the electrons of the faces' cut bonds. The insulator was melted and quenched between the faces by the learned potential PET-MAD, with every mass set to 25 u, under restraints that keep the channel whole, its back bonds free of anions, the anions apart and the film unpolarised. Then r²SCAN relaxed it for up to about eight steps at one k-point, with the channel's inner planes held, and lined up the two sides by the potentials at their atoms. The insulator's edges are medians over 6 cells of the glass alone, which PET-MAD quenched and r²SCAN relaxed. They are from PBE0 with 1/ε∞ of exact exchange, in one snapshot of PET-MAD's zero-point and 300 K vibrations. The channel's edges are HSE06's at r²SCAN's lattice, with the valence edge raised as spin–orbit coupling raises r²SCAN's. The code is our DFT code, but for the channel's lattice and spin–orbit shift and the glass's ε∞, which are VASP's.", "check_against_measurements": {"summary": "This method failed its check, against internal photoemission from one group on 12 channels and photoemission from seven groups on silicon. Between channels, a change in the insulator's conduction edge over the channel's valence edge was 0.68 eV off (root mean square), where 0.5 was allowed and predicting no change gives 0.70. A change of insulator was 0.69 eV off for electrons, against 0.64, and 0.87 for holes, against 0.92. Without silica, both were about twice as far off as predicting no change. Against internal photoemission, the conduction edges of insulators other than silica lay 0.5 eV too low on silicon, on average, and 0.5 eV too high on germanium. Barriers for holes were 0.7 eV too high on average, and Al₂O₃'s and HfO₂'s on silicon 0.9 to 2.3 eV too high. Nine of the alloy channels weren't compared, SiGe among them. The channel's gap, which the barrier for electrons subtracts, is unchecked, as are the density, the permittivity and the bonds.", "properties": {}}, "caveats": ["The potential feels no long-range field, and it sets where the ions near the interface end up, and so the interface's dipole. Melting eight pairs again in r²SCAN moved their mean barriers by up to 0.7 eV, and the standard errors leave that out.", "A stack has a gap if r²SCAN gives it over 0.3 eV at its one k-point. The others are averaged in, and the mean is unsound if they are the majority.", "By our own rule, a cell is partly crystallised if its cations' strongest Bragg peak is over half a perfect crystal's. Glassy ones have 0.15 to 0.4 of it, and some lie between.", "The hybrid's gaps of these glasses can miss those of real films by about 2 eV either way. Silica's is 9.9 eV against a measured 8.9 (Afanas'ev and Stesmans, 2000)."], "this_stack": {"electron_barrier_ev": 1.479, "hole_barrier_ev": 4.084, "r2scan_gap_at_one_k_point_ev": 0.179}, "mean_of_all_stacks": {"electron_barrier_ev": 1.553, "hole_barrier_ev": 4.008, "percent_with_a_gap": 60.0}, "partly_crystallised": false, "strongest_bragg_peak_of_the_cations": 0.148, "mean_atom_of_the_channel_faces": {"bonds_to_insulator_anions": 1.938, "bonds_to_insulator_cations": 0.062, "bonds_along_the_face": 0.125, "share_with_under_four_bonds": 0.0}, "largest_force_left_ev_angstrom": 0.129, "quench_ps": 14.4, "structure_from_learned_potential": {"lattice_angstrom": [[10.88, 0.0, 0.0], [0.0, 10.88, 0.0], [0.0, 0.0, 31.03]], "sites_fractional": [["Si", 0.0316, 0.0324, 0.4368], ["Si", 0.2401, 0.2395, 0.4327], ["Si", 0.0273, 0.5271, 0.4377], ["Si", 0.2392, 0.7343, 0.4378], ["Si", 0.5071, 0.019, 0.4375], ["Si", 0.7422, 0.2017, 0.4422], ["Si", 0.5571, 0.5452, 0.4358], ["Si", 0.7043, 0.7148, 0.4359], ["Si", 0.126, 0.3815, 0.3926], ["Si", 0.3772, 0.1271, 0.3904], ["Si", 0.1303, 0.8779, 0.3947], ["Si", 0.3838, 0.6233, 0.3958], ["Si", 0.6424, 0.3719, 0.3996], ["Si", 0.8814, 0.1217, 0.391], ["Si", 0.6196, 0.875, 0.3951], ["Si", 0.8749, 0.6304, 0.3965], ["Si", 0.0006, 0.2546, 0.3497], ["Si", 0.2515, 0.9996, 0.3494], ["Si", 0.9998, 0.7546, 0.3517], ["Si", 0.2561, 0.5024, 0.3505], ["Si", 0.5078, 0.258, 0.3518], ["Si", 0.7499, 0.9963, 0.3506], ["Si", 0.4988, 0.7511, 0.3502], ["Si", 0.7552, 0.4998, 0.352], ["Si", 0.125, 0.125, 0.3068], ["Si", 0.375, 0.375, 0.3068], ["Si", 0.125, 0.625, 0.3068], ["Si", 0.375, 0.875, 0.3068], ["Si", 0.625, 0.125, 0.3068], ["Si", 0.875, 0.375, 0.3068], ["Si", 0.625, 0.625, 0.3068], ["Si", 0.875, 0.875, 0.3068], ["Si", 0.0, 0.0, 0.263], ["Si", 0.25, 0.25, 0.263], ["Si", 0.0, 0.5, 0.263], ["Si", 0.25, 0.75, 0.263], ["Si", 0.5, 0.0, 0.263], ["Si", 0.75, 0.25, 0.263], ["Si", 0.5, 0.5, 0.263], ["Si", 0.75, 0.75, 0.263], ["Si", 0.125, 0.375, 0.2191], ["Si", 0.375, 0.125, 0.2191], ["Si", 0.125, 0.875, 0.2191], ["Si", 0.375, 0.625, 0.2191], ["Si", 0.625, 0.375, 0.2191], ["Si", 0.875, 0.125, 0.2191], ["Si", 0.625, 0.875, 0.2191], ["Si", 0.875, 0.625, 0.2191], ["Si", 0.0, 0.25, 0.1753], ["Si", 0.25, 0.0, 0.1753], ["Si", 0.0, 0.75, 0.1753], ["Si", 0.25, 0.5, 0.1753], ["Si", 0.5, 0.25, 0.1753], ["Si", 0.75, 0.0, 0.1753], ["Si", 0.5, 0.75, 0.1753], ["Si", 0.75, 0.5, 0.1753], ["Si", 0.125, 0.125, 0.1315], ["Si", 0.375, 0.375, 0.1315], ["Si", 0.125, 0.625, 0.1315], ["Si", 0.375, 0.875, 0.1315], ["Si", 0.625, 0.125, 0.1315], ["Si", 0.875, 0.375, 0.1315], ["Si", 0.625, 0.625, 0.1315], ["Si", 0.875, 0.875, 0.1315], ["Si", 0.9958, 0.9974, 0.0852], ["Si", 0.2524, 0.2512, 0.0874], ["Si", 0.9998, 0.4989, 0.0874], ["Si", 0.2471, 0.753, 0.0856], ["Si", 0.5001, 0.9984, 0.0873], ["Si", 0.7531, 0.2472, 0.0857], ["Si", 0.4997, 0.4961, 0.0868], ["Si", 0.7524, 0.7531, 0.0881], ["Si", 0.1269, 0.3753, 0.0434], ["Si", 0.3747, 0.1248, 0.0432], ["Si", 0.1206, 0.8772, 0.0389], ["Si", 0.3721, 0.6212, 0.0433], ["Si", 0.6255, 0.3701, 0.042], ["Si", 0.8708, 0.1185, 0.0384], ["Si", 0.6383, 0.8861, 0.0449], ["Si", 0.8788, 0.6285, 0.0439], ["Si", 0.0307, 0.224, 0.0006], ["Si", 0.2358, 0.0198, 0.9972], ["Si", 0.011, 0.7335, 0.9942], ["Si", 0.2209, 0.5249, 0.9983], ["Si", 0.5042, 0.2408, 0.9973], ["Si", 0.725, 0.0531, 0.9805], ["Si", 0.5338, 0.727, 0.0103], ["Si", 0.7373, 0.5175, 0.0022], ["Be", 0.461, 0.0905, 0.6456], ["Be", 0.2164, 0.9289, 0.8679], ["O", 0.6595, 0.4952, 0.66], ["Be", 0.9608, 0.4742, 0.5285], ["Be", 0.3674, 0.5764, 0.8767], ["Be", 0.3826, 0.134, 0.7314], ["Be", 0.927, 0.4091, 0.9329], ["Be", 0.3597, 0.3962, 0.932], ["O", 0.3835, 0.2512, 0.8345], ["Be", 0.3309, 0.8048, 0.6489], ["Be", 0.3719, 0.1097, 0.844], ["Be", 0.0627, 0.0518, 0.5706], ["Be", 0.08, 0.3394, 0.6431], ["O", 0.9768, 0.4685, 0.4803], ["O", 0.246, 0.473, 0.9487], ["O", 0.0848, 0.8903, 0.8792], ["Be", 0.0159, 0.5109, 0.7142], ["O", 0.3136, 0.3022, 0.4723], ["Be", 0.9386, 0.9185, 0.7858], ["O", 0.2281, 0.8203, 0.7586], ["O", 0.3995, 0.4375, 0.8851], ["O", 0.6288, 0.6191, 0.9927], ["Be", 0.2989, 0.9953, 0.5883], ["Be", 0.7917, 0.982, 0.9151], ["Be", 0.9138, 0.1982, 0.9204], ["O", 0.8227, 0.7716, 0.5671], ["Be", 0.6226, 0.4335, 0.7773], ["O", 0.8595, 0.5069, 0.7178], ["Be", 0.356, 0.3416, 0.784], ["Be", 0.4767, 0.8602, 0.5824], ["O", 0.6024, 0.1387, 0.9779], ["O", 0.8898, 0.3708, 0.5511], ["Be", 0.0345, 0.2744, 0.7192], ["Ti", 0.4815, 0.8553, 0.8456], ["O", 0.2312, 0.3894, 0.8039], ["Be", 0.6351, 0.6592, 0.8643], ["Be", 0.1332, 0.7118, 0.7647], ["Be", 0.4566, 0.3697, 0.8466], ["Be", 0.3549, 0.7749, 0.7702], ["O", 0.4107, 0.4898, 0.6901], ["O", 0.1349, 0.126, 0.9804], ["O", 0.08, 0.3075, 0.5933], ["Be", 0.4901, 0.1239, 0.5635], ["O", 0.4769, 0.2563, 0.5416], ["O", 0.7413, 0.5392, 0.8678], ["O", 0.304, 0.8273, 0.8465], ["Be", 0.3644, 0.8863, 0.507], ["O", 0.502, 0.8919, 0.901], ["Be", 0.9897, 0.1618, 0.795], ["Be", 0.7369, 0.8315, 0.5289], ["Be", 0.1088, 0.8603, 0.6201], ["Be", 0.0325, 0.0378, 0.7264], ["O", 0.7095, 0.857, 0.7288], ["O", 0.304, 0.9597, 0.9559], ["Be", 0.4669, 0.007, 0.7775], ["Be", 0.8208, 0.5569, 0.7622], ["O", 0.2417, 0.9166, 0.6341], ["O", 0.3567, 0.2789, 0.7378], ["O", 0.0146, 0.1292, 0.8889], ["Be", 0.6151, 0.2562, 0.5607], ["Be", 0.7145, 0.8162, 0.6009], ["Be", 0.2335, 0.9548, 0.7469], ["O", 0.4834, 0.4339, 0.8014], ["O", 0.2966, 0.7091, 0.683], ["Be", 0.9859, 0.0007, 0.8633], ["Be", 0.8837, 0.9066, 0.5755], ["O", 0.4798, 0.8517, 0.7743], ["O", 0.805, 0.4859, 0.9554], ["Ti", 0.0194, 0.5875, 0.6177], ["O", 0.8551, 0.5852, 0.6199], ["O", 0.5233, 0.2791, 0.6597], ["O", 0.4326, 0.3101, 0.9592], ["Be", 0.0218, 0.2741, 0.8667], ["Be", 0.8038, 0.8193, 0.8433], ["Be", 0.5555, 0.7447, 0.6584], ["Be", 0.4012, 0.2974, 0.5067], ["O", 0.7026, 0.9277, 0.9491], ["Be", 0.5583, 0.5059, 0.6974], ["O", 0.7748, 0.9539, 0.6121], ["Be", 0.9726, 0.2651, 0.5644], ["O", 0.2323, 0.6183, 0.8829], ["Be", 0.2461, 0.0186, 0.6719], ["Be", 0.7246, 0.0196, 0.6502], ["O", 0.7988, 0.9652, 0.5328], ["Be", 0.9722, 0.8201, 0.8985], ["O", 0.7057, 0.7331, 0.4896], ["O", 0.1639, 0.2911, 0.8811], ["Be", 0.7336, 0.6058, 0.6431], ["O", 0.4474, 0.9792, 0.482], ["O", 0.8805, 0.8004, 0.8013], ["O", 0.6298, 0.1193, 0.5648], ["O", 0.5941, 0.0608, 0.6601], ["Ti", 0.626, 0.1834, 0.7009], ["Be", 0.159, 0.1506, 0.8893], ["O", 0.5381, 0.6764, 0.7037], ["O", 0.5588, 0.5309, 0.488], ["Be", 0.8134, 0.9508, 0.7198], ["O", 0.796, 0.0756, 0.6906], ["O", 0.7483, 0.554, 0.545], ["Be", 0.1908, 0.2251, 0.6017], ["O", 0.0229, 0.9237, 0.5885], ["O", 0.6228, 0.3998, 0.7285], ["Ti", 0.8319, 0.6228, 0.9123], ["O", 0.9802, 0.0307, 0.8135], ["Ti", 0.6193, 0.7499, 0.7561], ["O", 0.0019, 0.5226, 0.9148], ["O", 0.653, 0.7863, 0.8335], ["Be", 0.8502, 0.6328, 0.5682], ["O", 0.9641, 0.9933, 0.4789], ["O", 0.124, 0.6349, 0.9836], ["O", 0.6806, 0.7324, 0.6386], ["O", 0.6797, 0.5954, 0.771], ["Ti", 0.3677, 0.3298, 0.681], ["Be", 0.4148, 0.8892, 0.9424], ["O", 0.089, 0.7298, 0.6404], ["O", 0.8136, 0.1062, 0.9378], ["O", 0.8567, 0.9252, 0.8777], ["O", 0.3888, 0.6374, 0.7652], ["O", 0.9996, 0.2968, 0.8162], ["O", 0.6697, 0.3538, 0.589], ["O", 0.1951, 0.0973, 0.5809], ["O", 0.9064, 0.5465, 0.8028], ["Be", 0.1962, 0.7191, 0.8487], ["O", 0.9984, 0.2472, 0.6716], ["O", 0.2969, 0.7915, 0.4797], ["Be", 0.3904, 0.6282, 0.711], ["O", 0.4193, 0.0698, 0.6001], ["Be", 0.651, 0.3595, 0.6383], ["O", 0.7247, 0.3635, 0.8048], ["O", 0.6826, 0.7121, 0.9115], ["O", 0.8076, 0.1926, 0.4871], ["Be", 0.6951, 0.9979, 0.5668], ["O", 0.9705, 0.2875, 0.958], ["O", 0.3314, 0.0412, 0.7641], ["O", 0.2562, 0.0651, 0.8687], ["O", 0.0853, 0.6414, 0.7245], ["O", 0.103, 0.692, 0.8125], ["O", 0.9997, 0.5853, 0.5585], ["Ti", 0.8391, 0.4218, 0.8371], ["O", 0.6142, 0.1225, 0.4434], ["Be", 0.0987, 0.3769, 0.7866], ["Be", 0.6095, 0.8231, 0.9326], ["O", 0.9648, 0.1326, 0.55], ["O", 0.1336, 0.6304, 0.4464], ["O", 0.1389, 0.1362, 0.4468], ["O", 0.4769, 0.0197, 0.8289], ["O", 0.3574, 0.8914, 0.5563], ["Be", 0.6633, 0.601, 0.511], ["O", 0.242, 0.2974, 0.6445], ["O", 0.8914, 0.3249, 0.8881], ["Be", 0.4508, 0.5752, 0.8035], ["O", 0.492, 0.7887, 0.9645], ["Be", 0.1559, 0.6921, 0.6858], ["O", 0.0083, 0.1635, 0.7467], ["Be", 0.7495, 0.4268, 0.7001], ["Be", 0.8675, 0.2031, 0.6763], ["Be", 0.7681, 0.4237, 0.5637], ["O", 0.912, 0.7091, 0.8699], ["Be", 0.9593, 0.6832, 0.8197], ["O", 0.1556, 0.0018, 0.7079], ["Be", 0.8813, 0.0767, 0.5116], ["O", 0.6129, 0.8622, 0.5642], ["O", 0.5421, 0.1119, 0.7443], ["Be", 0.2555, 0.3246, 0.847], ["O", 0.9408, 0.9365, 0.7364], ["O", 0.7571, 0.2928, 0.6731], ["Be", 0.1445, 0.5446, 0.9147], ["O", 0.0714, 0.3955, 0.7387], ["O", 0.3607, 0.1007, 0.681], ["O", 0.9444, 0.7666, 0.9477], ["O", 0.4772, 0.6415, 0.8494], ["O", 0.0632, 0.479, 0.6584], ["O", 0.4592, 0.8085, 0.63]]}, "structure_after_r2scan": {"lattice_angstrom": [[10.88, 0.0, 0.0], [0.0, 10.88, 0.0], [0.0, 0.0, 31.03]], "sites_fractional": [["Si", 0.0301, 0.0343, 0.4399], ["Si", 0.2361, 0.2412, 0.4349], ["Si", 0.0244, 0.5278, 0.4393], ["Si", 0.2346, 0.7332, 0.4385], ["Si", 0.5024, 0.023, 0.4403], ["Si", 0.738, 0.2031, 0.4432], ["Si", 0.5506, 0.5435, 0.4361], ["Si", 0.6978, 0.7112, 0.4356], ["Si", 0.1228, 0.3819, 0.3941], ["Si", 0.3733, 0.1286, 0.3922], ["Si", 0.1257, 0.8795, 0.395], ["Si", 0.3796, 0.6225, 0.3951], ["Si", 0.6373, 0.3719, 0.3984], ["Si", 0.8798, 0.122, 0.3917], ["Si", 0.6154, 0.8767, 0.3971], ["Si", 0.8721, 0.6308, 0.3976], ["Si", 0.0004, 0.254, 0.3505], ["Si", 0.2505, 0.9999, 0.3504], ["Si", 0.9976, 0.7536, 0.3525], ["Si", 0.2527, 0.5003, 0.3511], ["Si", 0.5049, 0.2547, 0.3522], ["Si", 0.748, 0.9957, 0.352], ["Si", 0.4979, 0.7514, 0.3509], ["Si", 0.7549, 0.4993, 0.3523], ["Si", 0.125, 0.125, 0.3068], ["Si", 0.375, 0.375, 0.3068], ["Si", 0.125, 0.625, 0.3068], ["Si", 0.375, 0.875, 0.3068], ["Si", 0.625, 0.125, 0.3068], ["Si", 0.875, 0.375, 0.3068], ["Si", 0.625, 0.625, 0.3068], ["Si", 0.875, 0.875, 0.3068], ["Si", 0.0, 0.0, 0.263], ["Si", 0.25, 0.25, 0.263], ["Si", 0.0, 0.5, 0.263], ["Si", 0.25, 0.75, 0.263], ["Si", 0.5, 0.0, 0.263], ["Si", 0.75, 0.25, 0.263], ["Si", 0.5, 0.5, 0.263], ["Si", 0.75, 0.75, 0.263], ["Si", 0.125, 0.375, 0.2191], ["Si", 0.375, 0.125, 0.2191], ["Si", 0.125, 0.875, 0.2191], ["Si", 0.375, 0.625, 0.2191], ["Si", 0.625, 0.375, 0.2191], ["Si", 0.875, 0.125, 0.2191], ["Si", 0.625, 0.875, 0.2191], ["Si", 0.875, 0.625, 0.2191], ["Si", 0.0, 0.25, 0.1753], ["Si", 0.25, 0.0, 0.1753], ["Si", 0.0, 0.75, 0.1753], ["Si", 0.25, 0.5, 0.1753], ["Si", 0.5, 0.25, 0.1753], ["Si", 0.75, 0.0, 0.1753], ["Si", 0.5, 0.75, 0.1753], ["Si", 0.75, 0.5, 0.1753], ["Si", 0.125, 0.125, 0.1315], ["Si", 0.375, 0.375, 0.1315], ["Si", 0.125, 0.625, 0.1315], ["Si", 0.375, 0.875, 0.1315], ["Si", 0.625, 0.125, 0.1315], ["Si", 0.875, 0.375, 0.1315], ["Si", 0.625, 0.625, 0.1315], ["Si", 0.875, 0.875, 0.1315], ["Si", 0.9951, 0.998, 0.0862], ["Si", 0.2519, 0.2511, 0.0882], ["Si", 0.0002, 0.4989, 0.0882], ["Si", 0.2466, 0.7518, 0.0865], ["Si", 0.5004, 0.9983, 0.0882], ["Si", 0.754, 0.2461, 0.0869], ["Si", 0.5006, 0.4948, 0.0877], ["Si", 0.7517, 0.7546, 0.0884], ["Si", 0.1256, 0.3746, 0.0443], ["Si", 0.374, 0.1237, 0.045], ["Si", 0.1183, 0.8754, 0.0407], ["Si", 0.3708, 0.6185, 0.0449], ["Si", 0.6257, 0.3671, 0.0437], ["Si", 0.8702, 0.1181, 0.04], ["Si", 0.6363, 0.8869, 0.0445], ["Si", 0.878, 0.6278, 0.0454], ["Si", 0.028, 0.2231, 0.003], ["Si", 0.2338, 0.0184, 0.0006], ["Si", 0.0107, 0.73, 0.9965], ["Si", 0.221, 0.5223, 0.0003], ["Si", 0.5057, 0.2363, 0.0], ["Si", 0.7205, 0.0395, 0.9856], ["Si", 0.5311, 0.7238, 0.0129], ["Si", 0.7369, 0.5152, 0.0052], ["Be", 0.4441, 0.0713, 0.6447], ["Be", 0.212, 0.9163, 0.8621], ["O", 0.6428, 0.4966, 0.6621], ["Be", 0.9488, 0.4723, 0.529], ["Be", 0.3734, 0.5753, 0.8789], ["Be", 0.3722, 0.13, 0.7312], ["Be", 0.9278, 0.4035, 0.9336], ["Be", 0.3658, 0.3961, 0.9347], ["O", 0.3774, 0.2443, 0.8434], ["Be", 0.3102, 0.8026, 0.6484], ["Be", 0.371, 0.1037, 0.8486], ["Be", 0.0469, 0.0501, 0.5711], ["Be", 0.0667, 0.3406, 0.6432], ["O", 0.9728, 0.4666, 0.4817], ["O", 0.2482, 0.4709, 0.9507], ["O", 0.0831, 0.8809, 0.8775], ["Be", 0.9981, 0.5128, 0.7159], ["O", 0.3062, 0.3071, 0.4747], ["Be", 0.9278, 0.9162, 0.7856], ["O", 0.2102, 0.8217, 0.7611], ["O", 0.4117, 0.4416, 0.8896], ["O", 0.6274, 0.616, 0.9966], ["Be", 0.2819, 0.9945, 0.5873], ["Be", 0.7887, 0.9757, 0.918], ["Be", 0.9101, 0.1883, 0.9237], ["O", 0.8076, 0.769, 0.5664], ["Be", 0.5953, 0.4025, 0.7808], ["O", 0.8443, 0.5135, 0.7201], ["Be", 0.3394, 0.3563, 0.779], ["Be", 0.4585, 0.8574, 0.5807], ["O", 0.6028, 0.1332, 0.9815], ["O", 0.8758, 0.3713, 0.5524], ["Be", 0.0184, 0.2758, 0.7193], ["Ti", 0.494, 0.8503, 0.8461], ["O", 0.2182, 0.3755, 0.8035], ["Be", 0.6349, 0.6543, 0.8686], ["Be", 0.1203, 0.7091, 0.7654], ["Be", 0.4454, 0.3653, 0.8501], ["Be", 0.3311, 0.7807, 0.7841], ["O", 0.3904, 0.4903, 0.6934], ["O", 0.1327, 0.1243, 0.9846], ["O", 0.0676, 0.311, 0.5933], ["Be", 0.4749, 0.1224, 0.5621], ["O", 0.4639, 0.2614, 0.5452], ["O", 0.7354, 0.5355, 0.8709], ["O", 0.2997, 0.8119, 0.8387], ["Be", 0.3564, 0.8914, 0.5065], ["O", 0.4861, 0.881, 0.9024], ["Be", 0.9746, 0.159, 0.7948], ["Be", 0.7279, 0.8275, 0.5267], ["Be", 0.0921, 0.8581, 0.6196], ["Be", 0.0179, 0.0382, 0.7262], ["O", 0.6911, 0.8709, 0.7224], ["O", 0.3003, 0.9573, 0.9593], ["Be", 0.4556, 0.0036, 0.7803], ["Be", 0.8069, 0.5729, 0.7634], ["O", 0.2232, 0.915, 0.6342], ["O", 0.3442, 0.2766, 0.737], ["O", 0.007, 0.1213, 0.8901], ["Be", 0.6, 0.2551, 0.5646], ["Be", 0.6967, 0.8129, 0.5988], ["Be", 0.2222, 0.9536, 0.7474], ["O", 0.4619, 0.4292, 0.8025], ["O", 0.2768, 0.7113, 0.684], ["Be", 0.9804, 0.9947, 0.8635], ["Be", 0.8685, 0.9043, 0.5745], ["O", 0.4728, 0.8518, 0.7778], ["O", 0.8062, 0.4845, 0.9582], ["Ti", 0.0035, 0.5854, 0.6179], ["O", 0.8401, 0.5859, 0.6214], ["O", 0.5143, 0.2816, 0.6627], ["O", 0.4342, 0.3072, 0.9625], ["Be", 0.0121, 0.2675, 0.8672], ["Be", 0.8059, 0.8155, 0.8465], ["Be", 0.5336, 0.7396, 0.6547], ["Be", 0.3963, 0.3068, 0.5084], ["O", 0.6933, 0.9223, 0.9496], ["Be", 0.5399, 0.5142, 0.6993], ["O", 0.7605, 0.9482, 0.6103], ["Be", 0.9588, 0.2656, 0.565], ["O", 0.2349, 0.6107, 0.8831], ["Be", 0.2302, 0.0167, 0.6718], ["Be", 0.712, 0.0142, 0.6478], ["O", 0.7841, 0.9629, 0.5311], ["Be", 0.9718, 0.8138, 0.899], ["O", 0.6975, 0.7272, 0.4899], ["O", 0.1545, 0.2808, 0.8805], ["Be", 0.7161, 0.604, 0.6426], ["O", 0.4432, 0.9888, 0.486], ["O", 0.8793, 0.7976, 0.8036], ["O", 0.6153, 0.1176, 0.5652], ["O", 0.5796, 0.051, 0.658], ["Ti", 0.6135, 0.1715, 0.698], ["Be", 0.1518, 0.1397, 0.8884], ["O", 0.5153, 0.6762, 0.7008], ["O", 0.547, 0.5253, 0.4884], ["Be", 0.8027, 0.9527, 0.7166], ["O", 0.7846, 0.076, 0.687], ["O", 0.729, 0.5511, 0.5475], ["Be", 0.1768, 0.2262, 0.6014], ["O", 0.0073, 0.9209, 0.588], ["O", 0.6072, 0.4268, 0.7336], ["Ti", 0.8307, 0.6193, 0.9163], ["O", 0.9689, 0.0284, 0.8138], ["Ti", 0.5976, 0.76, 0.7472], ["O", 0.0047, 0.517, 0.9174], ["O", 0.6564, 0.7932, 0.8436], ["Be", 0.8345, 0.6307, 0.5684], ["O", 0.9627, 0.9939, 0.4821], ["O", 0.1258, 0.6343, 0.987], ["O", 0.6597, 0.7283, 0.6363], ["O", 0.6781, 0.6371, 0.7708], ["Ti", 0.3555, 0.3314, 0.6807], ["Be", 0.4062, 0.882, 0.9448], ["O", 0.0704, 0.7293, 0.6409], ["O", 0.8145, 0.0954, 0.9425], ["O", 0.8578, 0.9194, 0.881], ["O", 0.3736, 0.6423, 0.7684], ["O", 0.9872, 0.2907, 0.8168], ["O", 0.6612, 0.3489, 0.5933], ["O", 0.1779, 0.0969, 0.5821], ["O", 0.8885, 0.5426, 0.8046], ["Be", 0.1942, 0.7021, 0.8471], ["O", 0.9833, 0.2502, 0.6717], ["O", 0.2974, 0.7935, 0.4788], ["Be", 0.3675, 0.6339, 0.7138], ["O", 0.4035, 0.0676, 0.5991], ["Be", 0.6361, 0.3621, 0.6418], ["O", 0.7003, 0.3551, 0.8098], ["O", 0.679, 0.7024, 0.9168], ["O", 0.8057, 0.1934, 0.4878], ["Be", 0.6781, 0.9945, 0.5644], ["O", 0.9686, 0.2821, 0.9591], ["O", 0.3233, 0.038, 0.7648], ["O", 0.2494, 0.0525, 0.8679], ["O", 0.0682, 0.6423, 0.7253], ["O", 0.0961, 0.6743, 0.8131], ["O", 0.982, 0.5852, 0.559], ["Ti", 0.8231, 0.418, 0.8388], ["O", 0.6099, 0.1262, 0.4466], ["Be", 0.0833, 0.3708, 0.7872], ["Be", 0.6023, 0.8162, 0.9348], ["O", 0.9466, 0.1317, 0.5531], ["O", 0.1305, 0.6307, 0.4502], ["O", 0.1369, 0.1368, 0.4504], ["O", 0.4758, 0.0181, 0.8311], ["O", 0.3386, 0.8908, 0.5557], ["Be", 0.6504, 0.5973, 0.5112], ["O", 0.2285, 0.2941, 0.6452], ["O", 0.8858, 0.3234, 0.8894], ["Be", 0.446, 0.5773, 0.8039], ["O", 0.4864, 0.7834, 0.967], ["Be", 0.1366, 0.6929, 0.6862], ["O", 0.9897, 0.1637, 0.7463], ["Be", 0.7316, 0.435, 0.7046], ["Be", 0.8528, 0.2073, 0.6774], ["Be", 0.7534, 0.4213, 0.5655], ["O", 0.9077, 0.7024, 0.8717], ["Be", 0.9526, 0.6762, 0.8214], ["O", 0.1432, 0.0048, 0.7091], ["Be", 0.8713, 0.0763, 0.5122], ["O", 0.595, 0.8613, 0.5635], ["O", 0.5327, 0.1152, 0.7438], ["Be", 0.2444, 0.3044, 0.8451], ["O", 0.9256, 0.9372, 0.7365], ["O", 0.7409, 0.2958, 0.6813], ["Be", 0.1477, 0.5351, 0.9151], ["O", 0.0544, 0.3957, 0.7399], ["O", 0.3502, 0.0906, 0.6812], ["O", 0.9446, 0.7599, 0.9492], ["O", 0.481, 0.64, 0.8499], ["O", 0.0498, 0.4793, 0.6591], ["O", 0.4372, 0.8061, 0.6284]]}, "definitions": "The barrier for holes is the channel's valence edge less the insulator's, and that for electrons is the insulator's conduction edge less the channel's. By our own rule, the glass's valence edge passes over one filled level for every 20 anions, which in oxides usually puts it 0.2 to 0.7 eV under the highest, and with nitrogen can put it further. Its conduction edge passes over up to as many empty levels that are spread over fewer than ten atoms.", "run_times": ["r²SCAN and HSE06 on the channel's crystal in our DFT code (8 atoms): 26 s on 16 vCPUs (Intel Xeon).", "melt, quench and vibrations of the glass with PET-MAD, 6 runs (143 atoms): 4,485 to 5,767 s each on 4 vCPUs (AMD EPYC).", "r²SCAN relaxation of the glass in our DFT code, 6 runs (143 atoms): 129 to 551 s each on 16 vCPUs (AMD EPYC, Intel Xeon).", "levels of the glass in our DFT code, once with HSE06 and twice with dielectric-dependent PBE0, 6 runs (143 atoms): 207 to 788 s each on 16 vCPUs (AMD EPYC, Intel Xeon).", "melt and quench of the insulator on the channel with PET-MAD, 10 runs (261 atoms): 713 to 2,781 s each on 16 vCPUs (AMD EPYC, Intel Xeon).", "r²SCAN relaxation of the stack in our DFT code, 10 runs (261 atoms): 76 to 174 s each on 16 vCPUs (AMD EPYC, Intel Xeon)."]}